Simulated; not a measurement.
{"property": "energy of a planar fault", "host": "Ge", "host_structure": "diamond-cubic", "fault": "intrinsic stacking fault on (1 1 1)", "condition": "2×10²⁰ free holes per cm³", "series": ["The intrinsic stacking fault on (1 1 1) in diamond-cubic Ge, by free carriers"], "definition": "The energy is the excess over the perfect crystal, for each unit of the fault's area. The carriers have a uniform background of opposite charge in place of dopants, in the neutral crystal's lattice. The smearing weakens their binding, and a deep level can draw only on the carriers of this short cell.", "method": "r²SCAN, with plane waves and PAW, in a periodic cell of 28 atoms with no vacuum, and one fault in its 46 Å. The stacking defines the structure, so none was searched for. The atoms and the cell relaxed along the normal, keeping the threefold symmetry. The plane waves faded out smoothly about a cutoff of 360 eV, with Gaussian smearing of 0.1 eV, and energies are taken to zero width. It was relaxed on 13×13×1 k-points, and its energy is on 25×25×2. The DFT code's search for lower electronic states ran on each final structure, and included magnetic ones. HSE06, PBEsol and LDA repeated it as single points on r²SCAN's structures, at 300, 300 and 300 eV. The structures were scaled by 1.000 for PBEsol and 0.991 for LDA, which brings the pure host to that functional's own volume. HSE06 took the coarser mesh, and its energies add r²SCAN's change from that to the finer one. There is no spin–orbit coupling, and no vibration or temperature. Neighbours are listed out to 3.00 Å, or to 1.22 times the nearest one's distance if that is more.", "known_errors": "Against measured intrinsic, I2 and single Shockley faults in 20 semiconductors, the median error was 10% (6 mJ/m²) in r²SCAN, 11% in HSE06, 18% in PBEsol and 29% in LDA. r²SCAN missed by a factor of 1.7 to 4.6 in ZnO, where it was low, and in GaN, InN, BeO, ZnS and ZnSe, where it was high. Other stackings' energies weren't checked. Cells half as long again moved 14 faults' energies by 1.2 mJ/m² (0.5%) on average, and at most by 9 (2.5%). The effect of strain or of carriers hasn't been checked against measurements.", "fault_energy_mJ_per_m2": {"r2SCAN": 76.0, "HSE06": 66.1, "PBEsol": 69.3, "LDA": 71.2}, "agreement": "The methods agree on the sign. They span 9.9, or 14% of their mean size.", "at_the_fault_r2SCAN": {"energy_for_each_cell_of_the_plane_meV": 66.2, "area_of_that_cell_ang2": 13.95, "on_the_coarser_mesh_mJ_per_m2": 75.8, "expansion_along_the_normal_ang": 0.055, "layers_by_cubic_or_hexagonal_stacking": "cccccchhcccccc", "nearest_inequivalent_atoms": [{"element": "Ge", "height_ang": -3.71, "stacking": "cubic", "neighbours_ang": "1 Ge at 2.454, 3 Ge at 2.460", "bader_charge_e": 0.01}, {"element": "Ge", "height_ang": -2.89, "stacking": "hexagonal", "neighbours_ang": "3 Ge at 2.460, 1 Ge at 2.472", "bader_charge_e": 0.0}, {"element": "Ge", "height_ang": -0.42, "stacking": "hexagonal", "neighbours_ang": "3 Ge at 2.462, 1 Ge at 2.472", "bader_charge_e": 0.0}]}, "perfect_crystal_r2SCAN": {"space_group": "Fd-3m (227)", "unstrained_cell_to_which_the_indices_refer": {"a_ang": 5.677, "b_ang": 5.677, "c_ang": 5.677, "alpha": 90.0, "beta": 90.0, "gamma": 90.0}, "bulk_modulus_at_fixed_shape_and_sites_GPa": 72, "unstrained_gap_eV": 0.36, "atoms": [{"element": "Ge", "neighbours_ang": "4 Ge at 2.458", "bader_charge_e": 0.0}]}, "structure_r2SCAN": {"space_group": "P-3m1 (164)", "cell_ang": [[4.014, 0.0, 0.0], [2.007, 3.476, 0.0], [0.0, 0.0, 45.939]], "atoms_ang": ["Ge 0.000 0.000 -0.026", "Ge 0.000 0.000 2.431", "Ge 4.014 2.317 3.252", "Ge 4.014 2.317 5.709", "Ge 2.007 1.159 6.530", "Ge 2.007 1.159 8.987", "Ge 0.000 0.000 9.808", "Ge 0.000 0.000 12.265", "Ge 4.014 2.317 13.086", "Ge 4.014 2.317 15.543", "Ge 2.007 1.159 16.363", "Ge 2.007 1.159 18.818", "Ge 0.000 0.000 19.644", "Ge 0.000 0.000 22.116", "Ge 2.007 1.159 22.948", "Ge 2.007 1.159 25.420", "Ge 0.000 0.000 26.247", "Ge 0.000 0.000 28.701", "Ge 4.014 2.317 29.522", "Ge 4.014 2.317 31.979", "Ge 2.007 1.159 32.800", "Ge 2.007 1.159 35.257", "Ge 0.000 0.000 36.077", "Ge 0.000 0.000 38.535", "Ge 4.014 2.317 39.356", "Ge 4.014 2.317 41.813", "Ge 2.007 1.159 42.634", "Ge 2.007 1.159 45.091"]}, "run_times": ["r²SCAN relaxation of the perfect crystal, in the DFT code (2 atoms): 8 s on 8 vCPUs (AMD EPYC).", "r²SCAN relaxation of a fault, with single points of it and of the perfect crystal, in the DFT code (28 atoms): 153 s on 16 vCPUs (AMD EPYC).", "HSE06 single points on r²SCAN's structures, in the DFT code (28 atoms): 26 s on one H200.", "PBEsol search for the perfect crystal's volume, in the DFT code (2 atoms): 3 s on 8 vCPUs (AMD EPYC).", "PBEsol single points on r²SCAN's structures, in the DFT code (28 atoms): 86 s on 16 vCPUs (AMD EPYC).", "LDA search for the perfect crystal's volume, in the DFT code (2 atoms): 4 s on 8 vCPUs (AMD EPYC).", "LDA single points on r²SCAN's structures, in the DFT code (28 atoms): 70 s on 16 vCPUs (AMD EPYC)."]}